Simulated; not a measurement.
{"reaction": "Ir(C5Me5)(chd) → Ir(C5Me5) + chd", "what": "Loss of chd from (1,3-cyclohexadiene)(pentamethylcyclopentadienyl)iridium as a neutral molecule, in the gas", "ligands": {"C5Me5": "pentamethylcyclopentadienyl", "chd": "1,3-cyclohexadiene"}, "about": "Each species is calculated as one uncharged molecule in vacuum, in its lowest form found, whatever its form in a real solid, liquid or vapour. Molecules are chosen to fill series, and some have never been made.", "series": ["Loss of chd from Ir(chd)Z as a neutral molecule, in the gas"], "method": {"program": "The DFT code, in Gaussian basis sets, with all electrons and scalar relativity (X2C).", "structures": "Shapes, conformers and spins were searched with the learned potential OrbMol-v2. The lowest few of each spin were then relaxed in PBE0-D3(BJ), which also gave the harmonic vibrations. That used x2c-TZVPPall on C and H, and the energies' basis on other atoms.", "energies": "Single points on those structures, each with a search for lower electronic states, in x2c-TZVPPall (quadruple zeta from K on) with added diffuse functions, and with no counterpoise correction. Open shells are unrestricted, and so is a singlet where that lowers it. Each species has the spin that is lowest in ωB97M-V, which is the main method. ωB97M(2) is a double hybrid. Its second-order term can fail badly for a partly filled d shell, above all in the first row.", "CCSD(T)": "On restricted Hartree–Fock orbitals, in x2c-TZVPPall, plus MP2's change on going to x2c-QZVPPall with added diffuse functions. Hf to Hg instead have cc-pwCVTZ-PP and cc-pwCVQZ-PP, with core potentials. The valence is correlated, with any shells just under it, and the rest is frozen. It isn't extrapolated to a complete basis.", "thermal_terms": "An ideal gas at 1 bar, of rigid rotors with PBE0-D3(BJ)'s unscaled harmonic vibrations. The entropy of modes under about 100 cm⁻¹ is damped by Grimme's formula. Only one conformer counts, so entropies and free energies of floppy molecules are rough. All the methods share these terms, and the spin–orbit shift.", "charges_and_bond_orders": "Intrinsic charges and spin populations come from the DFT code's own form of intrinsic atomic orbitals, and bond orders are Wiberg–Mayer indices in similar orbitals.", "spin_orbit_coupling": "Its shift is that of self-consistent two-component PBE0, in a triple-zeta basis with spin–orbit core potentials on heavy atoms. A light degenerate radical has its first-order lowering instead, and a free F, Cl or Br atom has its hydride's shift plus that lowering (an atom's from the DFT code's built-in PBE atom)."}, "check_against_measurements": "This reaction counts as unchecked, as the check had too few cases like it. On 25 measured binding enthalpies of neutral ligands (mostly CO on transition metals, and amines and ethers on group 13), ωB97M-V is off by a mean of 13 kJ/mol (12%), and misses the marks that were set beforehand.", "check_of_the_search": "Of 139 random reactions that were searched again, with 2.5 times the effort and other random starts, 0 of 263 species and 2 of 32 saddles came out over 4 kJ/mol lower. The largest fall in a barrier was 41 kJ/mol (13%). The reaction enthalpies moved by a mean of 0.1 kJ/mol (0.04%). That leaves out 1 whose repeat hadn't ended.", "products_less_reactants": {"enthalpy_at_298_K_kJ_per_mol": {"ωB97M-V": 453.9, "PBE0-D3(BJ)": 459.1, "r²SCAN-D4": 439.0, "ωB97M(2)": 489.2, "CCSD(T)": 461.2}, "agreement": "The 5 values agree on its sign. They span 50 kJ/mol, or 11% of ωB97M-V's.", "its_parts_kJ_per_mol": {"ωB97M-V electronic energy": 478.0, "spin–orbit shift": -14.9, "PBE0-D3(BJ) zero-point energy": -13.1, "heating to 298 K": 3.9}, "PBE0-D3(BJ)_entropy_at_298_K_J_per_mol_K": 221, "ωB97M-V_Gibbs_energy_at_1_bar_kJ_per_mol": {"298 K": 388, "500 K": 343, "700 K": 298}, "D3(BJ)_dispersion's_part_of_PBE0's_value_kJ_per_mol": 29.6}, "the_broken_bond_in_PBE0-D3(BJ)": {"ligand": "chd", "binds": "by 4 of its 4 possible donor atoms", "distances_Å": {"Ir–C": [2.109, 2.109, 2.123, 2.123]}, "sum_of_those_bonds'_orders": 1.92, "ligand's_intrinsic_charge_e": -0.47, "ligand's_Bader_charge_e": -0.36, "electronic_energy_to_part_the_unrelaxed_fragments_kJ_per_mol": 704, "their_relaxation_afterwards_kJ_per_mol": {"the rest": -13, "the ligand": -206}}, "ceilings_on_the_rate": {"method": "A rough ceiling, as no path was searched: the equilibrium constant, times the rate at which the two products would rejoin if every collision of hard spheres 5 Å across did so, and at most kT/h. A barrier to rejoining, a change of spin or the need to line up makes the real rate lower, perhaps by powers of ten. It's the forward rate alone, in the high-pressure limit, so a small molecule at a reactor's pressure can be far slower, and a surface far faster. The rates aren't checked against measurements, and an error of 10 kJ/mol changes one 8-fold at 300 °C. The methods share their entropies, whose error can be tenfold too, and isn't in the spread.", "200 °C": {"log10_of_the_rate_per_s": {"ωB97M-V": -28.8, "PBE0-D3(BJ)": -29.4, "r²SCAN-D4": -27.2, "ωB97M(2)": -32.7, "CCSD(T)": -29.6}, "spread_across_methods_in_powers_of_ten": 5.5, "in_ωB97M-V": {"set_by": "the products' parting", "ΔH_kJ_per_mol": 453, "log10_of_the_prefactor_of_exp(−ΔH/RT)_per_s": 21.2}}, "300 °C": {"log10_of_the_rate_per_s": {"ωB97M-V": -20.1, "PBE0-D3(BJ)": -20.6, "r²SCAN-D4": -18.7, "ωB97M(2)": -23.3, "CCSD(T)": -20.8}, "spread_across_methods_in_powers_of_ten": 4.6, "in_ωB97M-V": {"set_by": "the products' parting", "ΔH_kJ_per_mol": 452, "log10_of_the_prefactor_of_exp(−ΔH/RT)_per_s": 21.1}}, "400 °C": {"log10_of_the_rate_per_s": {"ωB97M-V": -14.0, "PBE0-D3(BJ)": -14.4, "r²SCAN-D4": -12.8, "ωB97M(2)": -16.7, "CCSD(T)": -14.6}, "spread_across_methods_in_powers_of_ten": 3.9, "in_ωB97M-V": {"set_by": "the products' parting", "ΔH_kJ_per_mol": 451, "log10_of_the_prefactor_of_exp(−ΔH/RT)_per_s": 21.0}}}, "species": [{"species": "Ir(C5Me5)(chd)", "name": "(1,3-cyclohexadiene)(pentamethylcyclopentadienyl)iridium", "formula": "C16H23Ir", "spin": "singlet", "spins_tried": ["singlet", "triplet"], "starts_relaxed": {"by the learned potential": 54, "by DFT, until clearly higher": 4}, "in_PBE0-D3(BJ)": {"bonds_to_the_centre": [{"ligand": "C5Me5", "count": 1, "binds": "by 5 of its 5 possible donor atoms", "distances_Å": {"Ir–C": [2.165, 2.178, 2.179, 2.244, 2.244]}, "sum_of_those_bonds'_orders": 1.37, "ligand's_intrinsic_charge_e": -0.29}, {"ligand": "chd", "count": 1, "binds": "by 4 of its 4 possible donor atoms", "distances_Å": {"Ir–C": [2.109, 2.109, 2.123, 2.123]}, "sum_of_those_bonds'_orders": 1.92, "ligand's_intrinsic_charge_e": -0.47}], "angles_degrees": {"C5Me5–Ir–chd": [175]}, "centre's_charge_e": {"intrinsic": 0.76, "Bader": 0.54}, "dipole_moment_D": 2.01, "highest_filled_level_eV": -5.27, "orbital_gap_eV": 4.97, "zero_point_energy_kJ_per_mol": 913.8, "entropy_at_298_K_J_per_mol_K": 567, "strongest_harmonic_infrared_bands_[cm⁻¹,km/mol]": [[3027, 212], [3041, 170], [3111, 43], [3132, 51], [3140, 70]], "atoms_Å": "Ir 0.000 0.000 0.000; C 3.148 0.552 1.064; C 1.803 -0.024 1.336; C 0.735 0.631 2.024; C 0.777 2.006 2.592; C -0.355 -0.292 2.130; C -1.640 -0.047 2.840; C 0.040 -1.537 1.524; C -0.725 -2.814 1.552; C 1.374 -1.352 1.016; C 2.203 -2.403 0.364; H 3.603 0.101 0.182; H 3.094 1.628 0.895; H 3.825 0.384 1.908; H 1.189 2.000 3.606; H -0.220 2.444 2.645; H 1.398 2.668 1.988; H -1.560 -0.321 3.897; H -2.448 -0.633 2.404; H -1.929 1.003 2.790; H -0.498 -3.392 2.454; H -0.486 -3.436 0.689; H -1.799 -2.631 1.535; H 2.920 -1.970 -0.334; H 2.766 -2.973 1.109; H 1.582 -3.104 -0.193; C -2.425 -0.370 -1.825; C -1.283 -1.070 -2.561; C 0.043 -0.551 -2.050; C 0.256 0.865 -1.907; C -0.809 1.518 -1.220; C -1.857 0.613 -0.825; H -3.091 0.147 -2.526; H -3.043 -1.097 -1.292; H -1.325 -2.150 -2.400; H -1.356 -0.916 -3.644; H 0.909 -1.121 -2.378; H 1.166 1.382 -2.184; H -0.762 2.564 -0.942; H -2.585 1.021 -0.127"}}, {"species": "Ir(C5Me5)", "name": "(pentamethylcyclopentadienyl)iridium", "formula": "C10H15Ir", "spin": "triplet", "⟨S²⟩_in_ωB97M-V": 2.025, "spins_tried": ["singlet", "triplet", "quintet"], "electronic_energies_of_other_low_spins_over_this_one_kJ_per_mol": {"singlet": {"ωB97M-V": 20.0, "PBE0-D3(BJ)": 11.5, "r²SCAN-D4": 11.3, "ωB97M(2)": 6.6}}, "starts_relaxed": {"by the learned potential": 78, "by DFT, until clearly higher": 4}, "in_PBE0-D3(BJ)": {"bonds_to_the_centre": [{"ligand": "C5Me5", "count": 1, "binds": "by 5 of its 5 possible donor atoms", "distances_Å": {"Ir–C": [2.081, 2.099, 2.252, 2.261, 2.277]}, "sum_of_those_bonds'_orders": 2.11, "ligand's_intrinsic_charge_e": -0.15}], "centre's_charge_e": {"intrinsic": 0.15, "Bader": 0.0}, "centre's_intrinsic_spin_population": 1.54, "dipole_moment_D": 2.74, "highest_filled_level_eV": -4.36, "orbital_gap_eV": 2.33, "zero_point_energy_kJ_per_mol": 578.6, "entropy_at_298_K_J_per_mol_K": 485, "strongest_harmonic_infrared_bands_[cm⁻¹,km/mol]": [[349, 34], [445, 56], [1045, 36], [3031, 167], [3139, 37]], "atoms_Å": "Ir 0.000 0.000 0.000; C 0.414 -1.335 3.068; C 0.741 -0.220 2.142; C -0.004 0.997 2.030; C -1.173 1.392 2.860; C 0.587 1.762 0.979; C 0.225 3.147 0.580; C 1.750 1.015 0.485; C 2.752 1.533 -0.483; C 1.859 -0.189 1.257; C 2.942 -1.203 1.160; H 0.885 -1.182 4.044; H 0.765 -2.291 2.680; H -0.661 -1.413 3.232; H -1.772 0.527 3.145; H -0.852 1.887 3.784; H -1.824 2.082 2.324; H 0.789 3.876 1.171; H 0.448 3.324 -0.472; H -0.837 3.338 0.731; H 3.264 0.720 -0.996; H 3.506 2.138 0.034; H 2.280 2.160 -1.239; H 2.573 -2.205 1.384; H 3.373 -1.228 0.160; H 3.752 -0.986 1.866"}}, {"species": "chd", "name": "1,3-cyclohexadiene", "formula": "C6H8", "smiles": "C1=CCCC=C1", "spin": "singlet"}], "run_times": ["search over shapes, conformers and spins, with the learned potential OrbMol-v2, 3 runs (14 to 40 atoms): 26 to 360 s each on 4 vCPUs (AMD EPYC).", "PBE0-D3(BJ) relaxations and vibrations, in the DFT code, 2 runs (26 to 40 atoms): 1,119 to 1,131 s each on 16 vCPUs (AMD EPYC).", "single points in four functionals, with PBE0's charges and bond orders, in the DFT code, 3 runs (26 to 40 atoms): 380 to 829 s each on 16 vCPUs (AMD EPYC).", "PBE0-D3(BJ) relaxations and vibrations, in the DFT code (14 atoms): 26 s on 4 vCPUs (AMD EPYC).", "single points in four functionals, with PBE0's charges and bond orders, in the DFT code (14 atoms): 58 s on 4 vCPUs (AMD EPYC).", "PBE0 single points without and with spin–orbit coupling, in the DFT code (40 atoms): 34 s on 16 vCPUs (AMD EPYC).", "CCSD(T) in a triple-zeta basis, and MP2 in a quadruple-zeta one, in the DFT code, 2 runs (26 to 40 atoms): 246 to 387 s each on one H200.", "PBE0 single points without and with spin–orbit coupling, in the DFT code (26 atoms): 242 s on 8 vCPUs (AMD EPYC).", "PBE0 single points without and with spin–orbit coupling, in the DFT code (14 atoms): 6 s on 4 vCPUs (AMD EPYC).", "CCSD(T) in a triple-zeta basis, and MP2 in a quadruple-zeta one, in the DFT code (14 atoms): 39 s on 16 vCPUs (AMD EPYC).", "PBE0-D3(BJ) single points of the two unrelaxed fragments, in the DFT code (26 atoms): 36 s on 16 vCPUs (AMD EPYC)."]}